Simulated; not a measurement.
{"formula": "Mn2FeRh", "space_group": "I-4m2", "property": "Bader charges", "method": {"name": "r²SCAN, with Bader's analysis of the density", "program": "our DFT code", "known_error": "In our tests on over 100 crystals, our DFT code's and VASP's mean charges of an element differed by 0.01 e in the median, and by about 0.3 e at most, in perchlorates, where our DFT code's match a calculation with all the electrons."}, "notes": ["A Bader charge is not an oxidation state: in a salt it's usually smaller, and in an alloy it also counts how the atoms share the space.", "Our own script averages the atoms' charges, and gives any maximum of the density on a bond between two like atoms of a non-metal or metalloid to those atoms.", "Electrons between the atoms, as in an electride, count as an atom's unless the density has a maximum there.", "The remaining notes are on the crystal's structure and ground state.", "r²SCAN puts the magnetic metals Cr, Fe and Co too low in energy beside many of their compounds, so one that has been made can seem unstable, most of all where that element is among its competing phases.", "r²SCAN can give a metal moments that are too large, or that the real one lacks, and can choose the wrong order.", "r²SCAN's large moments on Mn made several metals' volumes over 5% too large in our tests."], "structure": {"cell": {"a": 3.823, "c": 7.409}, "sites": [["Mn", "2a", 0, 0, 0], ["Mn", "2c", 0, 0.5, 0.25], ["Fe", "2b", 0, 0, 0.5], ["Rh", "2d", 0, 0.5, 0.75]], "relaxed_in": "r²SCAN", "starting_structure": "a calculated one from the Alexandria database"}, "values": {"mean_charges_e": {"Mn": 0.47, "Fe": 0.18, "Rh": -1.12}, "mean_basin_volumes_Å3": {"Mn": 11.8, "Fe": 12.3, "Rh": 18.3}}, "ground_state": {"method": "r²SCAN", "program": "our DFT code", "energy_above_hull_meV_per_atom": 98, "magnetic_order": "ferrimagnetic"}, "run_times": {"this_property": ["Our DFT code, r²SCAN single point with Bader charges (4 atoms, 3,888 k-points, spin-polarised): 94 s on 4 vCPUs (AMD EPYC)."]}}